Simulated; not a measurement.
{"formula": "Sb8Se9S3", "space_group": "P-1", "property": "electric field gradients and quadrupole couplings", "method": {"name": "r²SCAN+rVV10", "program": "dft", "known_error": "In our tests on 74 crystals, 83 quadrupole couplings of various elements lay typically 10% from the measured ones, and within 25% four times in five, though small ones can be far off."}, "notes": ["The gradients are for atoms at rest. Vzz is the tensor's principal value of largest size. A coupling is the size of eQVzz/h, for the isotope's tabulated quadrupole moment Q (Stone, IAEA, INDC(NDS)-0833, 2021). A site's number counts its element's sites in the structure's order.", "Spin–orbit coupling is left out, which can move the gradients at and beside Sb. In our tests it moved some heavy elements' by next to nothing, and Bi's in Bi₂Se₃ by over half.", "The remaining notes are on the crystal's structure and ground state.", "Without spin–orbit coupling, a narrow gap in r²SCAN+rVV10 of a compound of Sb, Te, Hg or Tl can be too wide as well as too narrow."], "structure": {"cell": {"a": 7.898, "b": 11.54, "c": 12.559, "alpha": 90.37, "beta": 108.2, "gamma": 90.02}, "sites": [["Sb", "2i", 0.0493, 0.0288, 0.3581], ["Sb", "2i", 0.1053, 0.171, 0.9699], ["Sb", "2i", 0.1381, 0.6721, 0.5292], ["Sb", "2i", 0.1985, 0.5413, 0.1464], ["Sb", "2i", 0.3139, 0.4683, 0.8601], ["Sb", "2i", 0.3562, 0.3255, 0.4668], ["Sb", "2i", 0.3852, 0.8298, 0.0282], ["Sb", "2i", 0.4452, 0.9642, 0.6465], ["Se", "2i", 0.0241, 0.306, 0.7915], ["Se", "2i", 0.0596, 0.4459, 0.3689], ["Se", "2i", 0.098, 0.6306, 0.9469], ["Se", "2i", 0.2277, 0.8086, 0.7103], ["Se", "2i", 0.2669, 0.1867, 0.2876], ["Se", "2i", 0.3109, 0.0521, 0.8715], ["Se", "2i", 0.3503, 0.8682, 0.4486], ["Se", "2i", 0.4382, 0.5566, 0.6272], ["Se", "2i", 0.4806, 0.6962, 0.2111], ["S", "2i", 0.1478, 0.1194, 0.5452], ["S", "2i", 0.1834, 0.9383, 0.1169], ["S", "2i", 0.3996, 0.382, 0.0477]], "relaxed_in": "r²SCAN+rVV10", "starting_structure": "an ordered model of a disordered alloy, made by putting other elements into a structure from the Materials Project or the Crystallography Open Database and relaxing it with the learned potential PET-OMat"}, "values": {"sites": {"Sb1": {"Vzz_1e21_V_per_m2": -18.2, "asymmetry": 0.19, "Vzz_axis": "at 12° to its shortest bond (to S)", "isotope": "121Sb", "quadrupole_coupling_size_MHz": 239, "highest_NQR_line_MHz": 71.2}, "Sb2": {"Vzz_1e21_V_per_m2": -17.1, "asymmetry": 0.34, "Vzz_axis": "at 61° to its shortest bond (to S)", "isotope": "121Sb", "quadrupole_coupling_size_MHz": 224, "highest_NQR_line_MHz": 65.8}, "Sb3": {"Vzz_1e21_V_per_m2": -14.9, "asymmetry": 0.3, "Vzz_axis": "at 42° to its shortest bond (to Se)", "isotope": "121Sb", "quadrupole_coupling_size_MHz": 196, "highest_NQR_line_MHz": 57.6}, "Sb4": {"Vzz_1e21_V_per_m2": -17.3, "asymmetry": 0.18, "Vzz_axis": "at 19° to its shortest bond (to Se)", "isotope": "121Sb", "quadrupole_coupling_size_MHz": 228, "highest_NQR_line_MHz": 67.9}, "Sb5": {"Vzz_1e21_V_per_m2": -18.8, "asymmetry": 0.22, "Vzz_axis": "towards a neighbouring S", "isotope": "121Sb", "quadrupole_coupling_size_MHz": 247, "highest_NQR_line_MHz": 73.3}, "Sb6": {"Vzz_1e21_V_per_m2": -15.2, "asymmetry": 0.36, "Vzz_axis": "at 45° to its shortest bond (to Se)", "isotope": "121Sb", "quadrupole_coupling_size_MHz": 199, "highest_NQR_line_MHz": 58.3}, "Sb7": {"Vzz_1e21_V_per_m2": -14.5, "asymmetry": 0.33, "Vzz_axis": "at 60° to its shortest bond (to S)", "isotope": "121Sb", "quadrupole_coupling_size_MHz": 190, "highest_NQR_line_MHz": 55.7}, "Sb8": {"Vzz_1e21_V_per_m2": -17.2, "asymmetry": 0.18, "Vzz_axis": "at 18° to its shortest bond (to Se)", "isotope": "121Sb", "quadrupole_coupling_size_MHz": 225, "highest_NQR_line_MHz": 67.1}, "Se1": {"Vzz_1e21_V_per_m2": 11.8, "asymmetry": 0.72}, "Se2": {"Vzz_1e21_V_per_m2": -28.8, "asymmetry": 0.23}, "Se3": {"Vzz_1e21_V_per_m2": 16.4, "asymmetry": 0.77}, "Se4": {"Vzz_1e21_V_per_m2": 9.76, "asymmetry": 0.47}, "Se5": {"Vzz_1e21_V_per_m2": 10.2, "asymmetry": 0.65}, "Se6": {"Vzz_1e21_V_per_m2": -27.2, "asymmetry": 0.34}, "Se7": {"Vzz_1e21_V_per_m2": 16.7, "asymmetry": 0.72}, "Se8": {"Vzz_1e21_V_per_m2": -31.5, "asymmetry": 0.26}, "Se9": {"Vzz_1e21_V_per_m2": 8.6, "asymmetry": 0.46}, "S1": {"Vzz_1e21_V_per_m2": 7.98, "asymmetry": 0.6, "isotope": "33S", "quadrupole_coupling_size_MHz": 13.4, "highest_NQR_line_MHz": 7.09}, "S2": {"Vzz_1e21_V_per_m2": -14.4, "asymmetry": 0.46, "isotope": "33S", "quadrupole_coupling_size_MHz": 24.1, "highest_NQR_line_MHz": 12.5}, "S3": {"Vzz_1e21_V_per_m2": 8.07, "asymmetry": 0.62, "isotope": "33S", "quadrupole_coupling_size_MHz": 13.6, "highest_NQR_line_MHz": 7.2}}}, "ground_state": {"method": "r²SCAN+rVV10", "program": "dft", "energy_above_hull_meV_per_atom": 3, "magnetic_order": "none"}, "notes_on_the_results": {"notes": ["By Löwdin's projections, Sb1's p orbital along the axis of Vzz holds 0.88 electrons, and the two across it 0.79 each on average; Sb4's p orbital along the axis of Vzz holds 0.91 electrons, and the two across it 0.79 each on average; Sb5's p orbital along the axis of Vzz holds 0.88 electrons, and the two across it 0.78 each on average. These counts move charge from anions to cations, so they compare only between sites with like neighbours, and to about 0.03 electron. In our tests an imbalance of under 0.2 electron followed the gradient poorly."]}, "run_times": {"this_property": ["r²SCAN+rVV10 single point with electric field gradients (40 atoms, 40 k-points): 42 s on 16 vCPUs (AMD EPYC).", "r²SCAN+rVV10 single point (40 atoms, 40 k-points): 93 s on 16 vCPUs (AMD EPYC).", "Together these used 36 vCPU-minutes."]}}